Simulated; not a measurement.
{"formula": "La2Ni2Ru", "space_group": "C2/c", "property": "plasma frequency and Fermi velocity", "method": {"name": "r²SCAN", "program": "The DFT code and BoltzTraP2 26.3.1", "known_error": "In our tests on 28 metals, its plasma frequencies missed the measured ones by 13% in the median and were mostly too high, most of all in the magnets Fe and FeSn, at 1.7 and 2.6 times the measured."}, "notes": ["BoltzTraP2 interpolated the bands from 775 irreducible k-points. The sums over the Fermi surface are at 300 K, without spin–orbit coupling. The plasma frequency is Drude's, unscreened. All electrons are taken to have one mean free path λ, which isn't calculated. Correlations that make electrons heavier are left out."], "structure": {"cell": {"a": 8.435, "b": 5.736, "c": 8.448, "beta": 103.48}, "sites": [["La", "8f", 0.1589, 0.1165, 0.1566], ["Ni", "8f", 0.1179, 0.3749, 0.4986], ["Ru", "4e", 0, 0.6195, 0.25]], "relaxed_in": "r²SCAN", "starting_structure": "a calculated one from the Alexandria database"}, "values": {"plasma_frequency_eV": 2.41, "rms_fermi_velocity_1e5_m_per_s": 2.25, "resistivity_times_mean_free_path_1e-16_ohm_m2": 20.6, "lowest_plasma_frequency_eV": 2.01, "highest_plasma_frequency_eV": 2.99, "resistivity_times_mean_free_path_along_best_axis_1e-16_ohm_m2": 14.1, "resistivity_times_mean_free_path_along_worst_axis_1e-16_ohm_m2": 28.0}, "ground_state": {"method": "r²SCAN", "program": "dft", "energy_above_hull_meV_per_atom": 45, "magnetic_order": "none"}, "notes_on_the_results": {"notes": ["The plasma frequency is 2.99 eV at 4° from c, 2.10 at 4° from the normal to the bc plane and 2.01 along b, with a root mean square of 2.41. On their own k-mesh, these sums have 0.87 states per eV and atom at the Fermi level.", "The resistivity times λ is 14.1 × 10⁻¹⁶ Ω m² along c, 25.6 normal to the bc plane and 28.0 along b, with a harmonic mean of 20.6."]}, "run_times": {"this_property": ["r²SCAN single point with band energies, 5 runs (10 atoms, 240 k-points): from 34 s (bands at 115 k-points) to 79 s (bands at 320 k-points) on 16 vCPUs (Intel Xeon), summing to 4.5 min.", "BoltzTraP2, band interpolation and Boltzmann transport, 3 runs (10 atoms, 7 bands): from 3 s (115 irreducible k-points) to 5 s (775 irreducible k-points) on 4 vCPUs (AMD EPYC), summing to 11 s.", "Together these used 72 vCPU-minutes."]}}